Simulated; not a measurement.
{"formula": "AgAu5Al4", "space_group": "Immm", "property": "relaxed structure and formation energy", "method": {"name": "r²SCAN", "program": "our DFT code", "known_error": "On alloys and other crystals with few anions or none in our tests, it missed measured formation enthalpies by 0.05 eV per atom and volumes by 1.5% on average. Its competing phases and elements may have used any of our builds. Put on one zero, their energies agreed within 0.13 meV per atom in nine of ten, but about one magnetic run in fifty ended in another state."}, "notes": ["A learned potential took the relaxation's first steps, and DFT finished it. No distortion of lower symmetry was looked for, except any that an order of spins or orbitals brings, so the crystal may be unstable against one.", "The values with spin–orbit coupling rest on a further run, with no atom moved. All the others leave it out. In our tests on six compounds, our DFT code and VASP differed by 0.01 eV per atom on average in the coupling's effect on the formation energy.", "The hull is built from a list of measured and predicted phases of these elements, in the same method. Most of those were relaxed by a learned potential and then loosely by DFT, which in a few left the potential's cell as it was.", "In our tests the cohesive energies of 22 transition metals missed by 0.4 eV per atom on average, and a compound carries its elements' errors in proportion.", "The states at the Fermi level are averaged over about 0.1 eV.", "A label such as Au1 counts that element's sites, in the structure's order.", "The formation energy is relative to fcc Ag, fcc Au and fcc Al.", "Our list of phases has no other structure of this formula, so none was compared."], "structure": {"cell": {"a": 2.865, "b": 10.337, "c": 11.862}, "sites": [["Ag", "2a", 0, 0, 0], ["Au", "2c", 0.5, 0.5, 0], ["Au", "8l", 0, 0.3266, 0.338], ["Al", "4g", 0, 0.2852, 0], ["Al", "4i", 0, 0, 0.2765]], "relaxed_in": "r²SCAN", "before_relaxation": {"source": "a calculated one from the Alexandria database", "space_group": "Immm", "cell": {"a": 2.913, "b": 9.973, "c": 12.308}, "sites": [["Ag", "2a", 0, 0, 0], ["Au", "2c", 0.5, 0.5, 0], ["Au", "8l", 0, 0.3251, 0.3373], ["Al", "4g", 0, 0.2798, 0], ["Al", "4i", 0, 0, 0.2839]]}}, "values": {"formation_energy_eV_per_atom": -0.237, "energy_above_hull_meV_per_atom": 111, "cohesive_energy_eV_per_atom": 3.67, "band_gap_eV": 0.0, "states_at_fermi_level_per_eV_per_atom": 0.28, "unenhanced_sommerfeld_coefficient_mJ_per_K2_per_mol_of_atoms": 0.67, "density_g_per_cm3": 11.35, "volume_Å3_per_atom": 17.57, "magnetic_order": "none", "formation_energy_with_spin_orbit_eV_per_atom": -0.256, "band_gap_with_spin_orbit_eV": 0.0, "states_at_fermi_level_with_spin_orbit_per_eV_per_atom": 0.28, "dimensions_of_bonding": 3, "is_polar": false, "nearest_neighbours_Å": {"Au–Al": 2.64, "Ag–Ag": 2.87}, "neighbours": {"Ag": "2 Ag at 2.87 Å, 4 Al (2 at 2.95 and 2 at 3.28 Å) and 8 Au at 2.99 Å", "Au1": "6 Al (4 at 2.64 and 2 at 2.65 Å) and 2 Au at 2.87 Å", "Au2": "5 Al (2 at 2.66, 2 at 2.67 and 1 at 3.45 Å), 4 Au (2 at 2.87 and 2 at 2.99 Å) and 2 Ag at 2.99 Å", "Al1": "6 Au (2 at 2.64 and 4 at 2.66 Å), 2 Al at 2.87 Å and 1 Ag at 2.95 Å", "Al2": "7 Au (1 at 2.65, 4 at 2.67 and 2 at 3.45 Å), 2 Al at 2.87 Å and 1 Ag at 3.28 Å"}, "lowest_mixture_of_other_formulas": [{"formula": "Au7Al4", "space_group": "P2_1/m", "share_of_atoms": 0.587, "formation_energy_eV_per_atom": -0.349, "structure_is_from": "our own calculations"}, {"formula": "AuAl2", "space_group": "Fm-3m", "share_of_atoms": 0.28, "formation_energy_eV_per_atom": -0.483, "structure_is_from": "the Materials Project"}, {"formula": "Ag3Au", "space_group": "Pm-3m", "share_of_atoms": 0.133, "formation_energy_eV_per_atom": -0.059, "structure_is_from": "the Materials Project"}], "energy_above_that_mixture_meV_per_atom": 111}, "notes_on_the_results": {"notes": ["No lower state came from starting with parallel spins."]}, "run_times": {"relaxation_and_ground_state": ["The learned potential PET-MAD, first guess at the structure, which DFT may not use (10 atoms): 12 s on 4 vCPUs (AMD EPYC).", "Our DFT code, r²SCAN single point, 5 runs (10 atoms): from 10 s (81 k-points, spin-polarised) to 25 s (576 k-points) on 4 vCPUs, summing to 77 s.", "Our DFT code, r²SCAN relaxation, 2 runs (10 atoms): 9 s (225 k-points, 10 steps) and 20 s (576 k-points, 9 steps) on 16 vCPUs.", "Our DFT code, r²SCAN single point with band energies (10 atoms, 324 k-points, bands at 218 k-points): 34 s on 16 vCPUs (Intel Xeon).", "Our DFT code, r²SCAN single point with density of states (10 atoms, 144 k-points, 1,152-point k-mesh for the density of states): 14 s on 16 vCPUs (Intel Xeon).", "Our DFT code, r²SCAN+SOC single point with density of states (10 atoms, 144 k-points, 1,152-point k-mesh for the density of states): 26 s on 16 vCPUs (Intel Xeon).", "Together these used 33 vCPU-minutes."]}}